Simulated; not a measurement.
{"formula": "La3CoIn", "space_group": "R-3c", "property": "electric field gradients and quadrupole couplings", "method": {"name": "r²SCAN", "program": "dft", "known_error": "In our tests on 74 crystals, 83 quadrupole couplings of various elements lay typically 10% from the measured ones, and within 25% four times in five, though small ones can be far off."}, "notes": ["The gradients are for atoms at rest. Vzz is the tensor's principal value of largest size. A coupling is the size of eQVzz/h, for the isotope's tabulated quadrupole moment Q (Stone, IAEA, INDC(NDS)-0833, 2021).", "Spin–orbit coupling is left out, which can move the gradients at and beside In. In our tests it moved some heavy elements' by next to nothing, and Bi's in Bi₂Se₃ by over half.", "The remaining notes are on the crystal's structure and ground state.", "r²SCAN puts the magnetic metals Cr, Fe and Co too low in energy beside many of their compounds, so one that has been made can seem unstable, most of all where that element is among its competing phases."], "caution": "Some of these results are doubtful; see the notes after them.", "structure": {"cell": {"a": 7.494, "c": 18.347}, "sites": [["La", "18e", 0.4777, 0, 0.25], ["Co", "6b", 0, 0, 0], ["In", "6a", 0, 0, 0.25]], "relaxed_in": "r²SCAN", "starting_structure": "a calculated one from the Open Quantum Materials Database"}, "values": {"sites": {"La": {"Vzz_1e21_V_per_m2": 18.5, "asymmetry": 0.03, "isotope": "139La", "quadrupole_coupling_size_MHz": 92.4, "highest_NQR_line_MHz": 19.8}, "Co": {"Vzz_1e21_V_per_m2": 0.01}, "In": {"Vzz_1e21_V_per_m2": -0.54, "asymmetry": 0.0, "Vzz_axis": "along c", "isotope": "115In", "quadrupole_coupling_size_MHz": 10.2, "highest_NQR_line_MHz": 1.69}}}, "ground_state": {"method": "r²SCAN", "program": "dft", "energy_above_hull_meV_per_atom": 38, "magnetic_order": "none"}, "notes_on_the_results": {"notes": ["By Löwdin's projections, In's p orbital along the axis of Vzz holds 0.85 electrons, and the two across it 0.84 each on average. These counts move charge from anions to cations, so they compare only between sites with like neighbours, and to about 0.03 electron. In our tests an imbalance of under 0.2 electron followed the gradient poorly.", "At La and Co, a coarser mesh of k-points may change the gradient by up to a quarter, or by 0.04 × 10²¹ V/m² where it is small.", "At Co the asymmetry comes out as 0.00, and 59Co's coupling and highest NQR line as 0.081 and 0.017 MHz. Only Vzz is given as a value, and it shows only that the gradient is near zero, since in a metal so small a one may be mostly the k-mesh's noise.", "The remaining notes are on the crystal's structure and ground state.", "Another structure of this formula, one built by analogy with a form of La₃CoTl, in space group P6_3/mmc, lies 37 meV per atom below the crystal."]}, "run_times": {"this_property": ["r²SCAN single point with electric field gradients, 2 runs (10 atoms): 13 s (9×9×9 k-mesh) and 25 s (11×11×11 k-mesh) on 16 vCPUs (AMD EPYC).", "r²SCAN single point (10 atoms, 7×7×7 k-mesh): 37 s on 4 vCPUs (AMD EPYC).", "Together these used 13 vCPU-minutes."]}}